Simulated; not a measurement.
{"formula": "LaMgSn6", "space_group": "P4/mmm", "property": "orbital make-up of the electronic states", "method": {"name": "r²SCAN, with Löwdin's projections of the states", "program": "our DFT code", "known_error": "In our tests on 61 crystals, our DFT code and VASP agreed within 0.05 eV on a centre and 1 point on a share nine times in ten, but another choice of orbitals often changes a share by 10 to 60% of itself, and typically moves a centre by 0.1 eV, or by 0.3 for an early metal's d and 0.7 for a metal's p."}, "notes": ["Our DFT code projects the states on free atoms' orbitals, made orthogonal by Löwdin's method, and our own script averages over energy, so counts and shares are approximate.", "A shell's centre is the mean energy of the middle 80% of its filled states, over all its element's atoms, and its marks are the means around their 10% and 90% points. Its count includes its share of the bonds, so a formally empty shell has one too.", "Energies are from the Fermi level, and states are counted down to −12 eV, or −17 for La 5d, Sn 5s and Sn 5p. A shell may have gaps between its marks, so its centre is a mean and needn't be a level. Weight in a distant band can pull a mark far out, and the centre too.", "Densities of states are of both spins, and are converged to about 5%, except beside narrow peaks and in dips. Those at the Fermi level are averaged over about 0.1 eV, so beside a steep edge they take in its tail.", "The rest of the states lies in shells that aren't named, such as most elements' outer s, or in no orbital, as between the atoms. Most metals' empty p shells aren't projected on, so their neighbours' counts and shares take in part of that weight.", "The d shell of La is wide enough to take in part of the neighbours' states, so its weight in the filled states and at the Fermi level can be too high.", "The f shell of La is empty in the free atom, so its count is mixed in from other states, and its weight in the filled states and at the Fermi level depends much on the projection.", "These states are calculated without spin–orbit coupling, which would split Sn 5p.", "The remaining notes are on the crystal's structure and ground state.", "r²SCAN puts grey tin, the reference for Sn, about 0.1 eV per atom too far below white tin, the metal (against the real difference in Mehl et al., arXiv:2010.07168). So a metal's formation energy can be about 0.1 eV too high for each Sn atom, as our fit to measured intermetallics also finds, with a wide scatter. That changes its energy above the hull only where elemental Sn is a competing phase."], "caution": "The crystal's structure or ground state is in some doubt; see the notes after the results.", "values": {"filled_shells": {"La 5d": {"electrons_per_atom": 2.4, "centre_eV": -2.76, "lower_mark_eV": -7.4, "upper_mark_eV": -0.5}, "La 4f": {"electrons_per_atom": 0.2, "centre_eV": -1.37, "lower_mark_eV": -4.7, "upper_mark_eV": -0.1}, "Sn 5s": {"electrons_per_atom": 1.6, "centre_eV": -6.89, "lower_mark_eV": -9.8, "upper_mark_eV": -2.1}, "Sn 5p": {"electrons_per_atom": 2.5, "centre_eV": -3.06, "lower_mark_eV": -7.8, "upper_mark_eV": -0.7}}, "states_at_the_fermi_level_per_eV_per_atom": 0.49, "mean_states_per_eV_per_atom_in_ranges_from_the_fermi_level": {"−1.5 to 0 eV": 0.49, "−0.3 to 0 eV": 0.4, "0 to 0.3 eV": 0.51, "0 to 1.5 eV": 0.61}, "shares_at_the_fermi_level_percent": {"Sn 5p": 57, "La 5d": 16, "Sn 5s": 10, "La 4f": 4, "the rest": 13}, "states_at_the_fermi_level_per_eV_per_atom_of_its_element": {"La 5d": 0.62, "La 4f": 0.14, "Sn 5s": 0.067, "Sn 5p": 0.37}}, "structure": {"cell": {"a": 4.722, "c": 9.531}, "sites": [["La", "1a", 0, 0, 0], ["Mg", "1b", 0, 0, 0.5], ["Sn", "1c", 0.5, 0.5, 0], ["Sn", "1d", 0.5, 0.5, 0.5], ["Sn", "4i", 0, 0.5, 0.264]], "relaxed_in": "r²SCAN", "starting_structure": "a calculated one from the Alexandria database"}, "ground_state": {"method": "r²SCAN", "program": "our DFT code", "energy_above_hull_meV_per_atom": 112, "magnetic_order": "none"}, "notes_on_the_results": {"notes": ["Within 1.5 eV of the Fermi level the density of states, per eV and atom and averaged over about 0.1 eV, is highest (0.70) at +0.80 eV. Within 1.5 eV of the Fermi level it is lowest (0.33) at −0.25 eV.", "The remaining notes are on the crystal's structure and ground state.", "Another structure of this formula, one from Alexandria in space group P4/mmm too but with its atoms arranged differently, lies 39 meV per atom below the crystal."]}, "run_times": {"this_property": ["Our DFT code, r²SCAN single point with density of states (8 atoms, 256 k-points, 1,372-point k-mesh for the density of states): 22 s on 16 vCPUs (Intel Xeon)."]}}